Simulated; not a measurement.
{"formula": "K2LiGaAs2", "space_group": "Cmce", "property": "electric field gradients and quadrupole couplings", "method": {"name": "r²SCAN", "program": "dft", "known_error": "In our tests on 74 crystals, 83 quadrupole couplings of various elements lay typically 10% from the measured ones, and within 25% four times in five, though small ones can be far off."}, "notes": ["The gradients are for atoms at rest. Vzz is the tensor's principal value of largest size. A coupling is the size of eQVzz/h, for the isotope's tabulated quadrupole moment Q (Stone, IAEA, INDC(NDS)-0833, 2021). A site's number counts its element's sites in the structure's order.", "The remaining notes are on the crystal's structure and ground state.", "The gap in r²SCAN is typically 20 to 30% too narrow, by our tests."], "caution": "Some of these results are doubtful; see the notes after them.", "structure": {"cell": {"a": 12.453, "b": 15.299, "c": 6.23}, "sites": [["K", "8e", 0.25, 0.1731, 0.25], ["K", "8f", 0, 0.1716, 0.7184], ["Li", "8d", 0.3798, 0, 0], ["Ga", "8d", 0.1317, 0, 0], ["As", "8e", 0.25, 0.407, 0.25], ["As", "8f", 0, 0.0926, 0.2111]], "relaxed_in": "r²SCAN", "starting_structure": "a measured one from the Crystallography Open Database"}, "values": {"sites": {"K1": {"Vzz_1e21_V_per_m2": -0.64, "asymmetry": 0.36, "isotope": "39K", "quadrupole_coupling_size_MHz": 0.938, "highest_NQR_line_MHz": 0.479}, "K2": {"Vzz_1e21_V_per_m2": 0.86, "asymmetry": 0.34, "isotope": "39K", "quadrupole_coupling_size_MHz": 1.25, "highest_NQR_line_MHz": 0.638}, "Li": {"Vzz_1e21_V_per_m2": 0.049, "asymmetry": 0.11, "isotope": "7Li", "quadrupole_coupling_size_MHz": 0.047, "highest_NQR_line_MHz": 0.024}, "Ga": {"Vzz_1e21_V_per_m2": 0.62, "asymmetry": 0.97, "isotope": "69Ga", "quadrupole_coupling_size_MHz": 2.55, "highest_NQR_line_MHz": 1.46}, "As1": {"Vzz_1e21_V_per_m2": -16.3, "asymmetry": 0.57, "Vzz_axis": "at 89° to its shortest bond (to Ga)", "isotope": "75As", "quadrupole_coupling_size_MHz": 123, "highest_NQR_line_MHz": 64.7}, "As2": {"Vzz_1e21_V_per_m2": -13.3, "asymmetry": 0.56, "Vzz_axis": "at 88° to its shortest bond (to Ga)", "isotope": "75As", "quadrupole_coupling_size_MHz": 100.0, "highest_NQR_line_MHz": 52.5}}}, "ground_state": {"method": "r²SCAN", "program": "dft", "energy_above_hull_meV_per_atom": 0, "magnetic_order": "none"}, "notes_on_the_results": {"notes": ["By Löwdin's projections, As1's p orbital along the axis of Vzz holds 1.68 electrons, and the two across it 1.32 each on average; As2's p orbital along the axis of Vzz holds 1.65 electrons, and the two across it 1.32 each on average. These counts move charge from anions to cations, so they compare only between sites with like neighbours, and to about 0.03 electron. In our tests such counts followed large changes of a gradient, but not always those of about 10%.", "Where the asymmetry is near 1, Vzz's sign and axis say little."]}, "run_times": {"this_property": ["r²SCAN single point with electric field gradients (24 atoms, 72 k-points): 14 s on 16 vCPUs (AMD EPYC).", "r²SCAN single point (24 atoms, 72 k-points): 22 s on 16 vCPUs (AMD EPYC).", "Together these used 9.6 vCPU-minutes."]}}